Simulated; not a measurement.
{"formula": "GaP", "space_group": "F-43m", "property": "an insulator's gap by GW with its levels iterated, and r²SCAN's screening held", "method": {"name": "evGW₀, starting from the crystal as relaxed in r²SCAN", "program": "VASP 6.6.1; our DFT code", "as_run": ["evGW₀, by VASP on top of our DFT code's G₀W₀, on the structure that r²SCAN relaxed in our DFT code, without spin–orbit coupling or phonons. The levels in G are iterated, while the orbitals and the screening stay r²SCAN's."], "by_quantity": ["band gap, least direct gap: evGW₀"], "in_general": "The quasiparticle levels are put back into the Green's function until they reproduce themselves, while the orbitals and the screening stay r²SCAN's. That suits s and p semiconductors, and fails where r²SCAN's bands are poor. Spin–orbit coupling and phonons are left out. On nine simple solids it missed measured gaps, with phonons' effect removed, by 0.1 eV on average and 0.4 at worst. Our DFT code calculates the first step and VASP the further cycles. Our own scripts extrapolate the first step in plane waves and k-points, add the cycles' change, and interpolate onto denser bands."}, "notes": ["evGW₀, by VASP on top of our DFT code's G₀W₀, on the structure that r²SCAN relaxed in our DFT code, without spin–orbit coupling or phonons. The levels in G are iterated, while the orbitals and the screening stay r²SCAN's.", "Convergence: the first step is our DFT code's, extrapolated in its k-mesh and basis. What the cycles add to it is VASP's, on 64 k-points with the screening cut off at 100 eV. The numerical error is about ±0.08 eV, its largest part from the first step's extrapolations."], "structure": {"cell": {"a": 5.451}, "sites": [["Ga", "4a", 0, 0, 0], ["P", "4c", 0.25, 0.25, 0.25]], "relaxed_in": "r²SCAN", "starting_structure": "a measured one from the Crystallography Open Database"}, "values": {"band_gap_by_evGW₀_in_eV": 2.48, "least_direct_gap_by_evGW₀_in_eV": 2.99}, "notes_on_the_results": {"notes": ["Band gap by evGW₀: 2.48 eV, indirect, from Γ to a point near k = (0.91, 0, 0). The least direct gap is 2.99 eV, at Γ. Here k is in the reciprocal axes of the conventional cell.", "Between the two edge states r²SCAN gives a gap of 1.86 eV, one step of GW from it gives 2.42 and evGW₀ gives 2.48.", "One step keeps only the share Z of the correction, 0.78 at the top and 0.80 at the bottom, and iterating the levels restores part of the rest."], "on_the_method": {"caveats": ["The numerical error is about ±0.08 eV, its largest part from the first step's extrapolations."], "uncertainty_of_the_calculation": {"band gap": "0.08 eV"}}}, "run_times": {"this_calculation": ["Our DFT code, G₀W₀@r²SCAN quasiparticle energies with their ground state, 7 runs (2 atoms): from 2 s (2×2×2 k-mesh, 101 bands, 100 eV screening cutoff) to 1.8 min (2×2×2 k-mesh, 1,365 bands, 600 eV screening cutoff) on 4 vCPUs (Intel Xeon), summing to 4.1 min.", "Our DFT code, r²SCAN single point with band energies (2 atoms, 6×6×6 k-mesh, bands at 25 k-points): 1 s on 4 vCPUs (Intel Xeon)."]}}